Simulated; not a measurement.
{"formula": "Na3La5Cl18", "space_group": "P-6", "property": "electric field gradients and quadrupole couplings", "method": {"name": "r²SCAN+rVV10", "program": "dft", "known_error": "In our tests on 74 crystals, 83 quadrupole couplings of various elements lay typically 10% from the measured ones, and within 25% four times in five, though small ones can be far off."}, "notes": ["The gradients are for atoms at rest. Vzz is the tensor's principal value of largest size. A coupling is the size of eQVzz/h, for the isotope's tabulated quadrupole moment Q (Stone, IAEA, INDC(NDS)-0833, 2021). A site's number counts its element's sites in the structure's order.", "The remaining notes are on the crystal's structure and ground state.", "The gap of a halide in r²SCAN+rVV10 is typically 25 to 35% too narrow, by our tests."], "values": {"sites": {"Na1": {"Vzz_1e21_V_per_m2": -0.154, "asymmetry": 0.0, "isotope": "23Na", "quadrupole_coupling_size_MHz": 0.388, "highest_NQR_line_MHz": 0.194}, "Na2": {"Vzz_1e21_V_per_m2": 1.11, "asymmetry": 0.0, "isotope": "23Na", "quadrupole_coupling_size_MHz": 2.8, "highest_NQR_line_MHz": 1.4}, "La1": {"Vzz_1e21_V_per_m2": -2.42, "asymmetry": 0.0, "isotope": "139La", "quadrupole_coupling_size_MHz": 12.0, "highest_NQR_line_MHz": 2.58}, "La2": {"Vzz_1e21_V_per_m2": -4.5, "asymmetry": 0.0, "isotope": "139La", "quadrupole_coupling_size_MHz": 22.4, "highest_NQR_line_MHz": 4.8}, "La3": {"Vzz_1e21_V_per_m2": -1.12, "asymmetry": 0.0, "isotope": "139La", "quadrupole_coupling_size_MHz": 5.58, "highest_NQR_line_MHz": 1.2}, "Cl1": {"Vzz_1e21_V_per_m2": -5.79, "asymmetry": 0.11, "Vzz_axis": "at right angles to c", "isotope": "35Cl", "quadrupole_coupling_size_MHz": 11.4, "highest_NQR_line_MHz": 5.73}, "Cl2": {"Vzz_1e21_V_per_m2": -3.95, "asymmetry": 0.57, "Vzz_axis": "at right angles to c", "isotope": "35Cl", "quadrupole_coupling_size_MHz": 7.81, "highest_NQR_line_MHz": 4.11}, "Cl3": {"Vzz_1e21_V_per_m2": 3.53, "asymmetry": 0.78, "Vzz_axis": "at 72° to its shortest bond (to Na)", "isotope": "35Cl", "quadrupole_coupling_size_MHz": 6.97, "highest_NQR_line_MHz": 3.83}, "Cl4": {"Vzz_1e21_V_per_m2": -3.82, "asymmetry": 0.51, "Vzz_axis": "at 79° to its shortest bond (to La)", "isotope": "35Cl", "quadrupole_coupling_size_MHz": 7.54, "highest_NQR_line_MHz": 3.93}}}, "structure": {"cell": {"a": 7.546, "c": 12.989}, "sites": [["Na", "1a", 0, 0, 0], ["Na", "2h", "1/3", "2/3", 0.1489], ["La", "1f", "2/3", "1/3", 0.5], ["La", "2g", 0, 0, 0.3325], ["La", "2i", "2/3", "1/3", 0.1638], ["Cl", "3j", 0.4272, 0.0413, 0], ["Cl", "3k", 0.0288, 0.7516, 0.5], ["Cl", "6l", 0.0235, 0.7486, 0.1698], ["Cl", "6l", 0.4199, 0.0513, 0.3338]], "relaxed_in": "r²SCAN+rVV10", "starting_structure": "a calculated one from the Materials Project"}, "ground_state": {"method": "r²SCAN+rVV10", "program": "dft", "energy_above_hull_meV_per_atom": 9, "magnetic_order": "none"}, "notes_on_the_results": {"notes": ["By Löwdin's projections, Cl1's p orbital along the axis of Vzz holds 1.91 electrons, and the two across it 1.81 each on average; Cl2's p orbital along the axis of Vzz holds 1.86 electrons, and the two across it 1.78 each on average; Cl4's p orbital along the axis of Vzz holds 1.87 electrons, and the two across it 1.79 each on average. These counts move charge from anions to cations, so they compare only between sites with like neighbours, and to about 0.03 electron. In our tests an imbalance of under 0.2 electron followed the gradient poorly."]}, "run_times": {"this_property": ["r²SCAN+rVV10 single point with electric field gradients (26 atoms, 75 k-points): 17 s on 16 vCPUs (Intel Xeon).", "r²SCAN+rVV10 single point (26 atoms, 75 k-points): 21 s on 16 vCPUs (Intel Xeon).", "Together these used 10 vCPU-minutes."]}}